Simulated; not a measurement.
{"formula": "CsGeB3O7", "space_group": "Pna2_1", "property": "relaxed structure and ground state", "method": {"name": "PBEsol", "program": "dft", "in_general": "The crystal is relaxed with density functional theory in a plane-wave PAW code, using PBEsol, a GGA functional, with spin. DFT starts from a learned potential's guess (PET-MAD or PET-OMat) where that lies near the starting structure, and from the starting structure too where the guess goes far. A few collinear magnetic orders are tried wherever a moment survives, and the relaxation keeps the starting symmetry unless such an order lowers it. All this is at 0 K, for perfectly ordered crystals, without zero-point energy, spin–orbit coupling, a Hubbard U or long-range dispersion forces."}, "structure": {"cell": {"a": 9.581, "b": 9.837, "c": 7.02}, "sites": [["Cs", "4a", -0.0015, 0.1726, 0], ["Ge", "4a", 0.2285, 0.3901, 0.4858], ["B", "4a", 0.0401, 0.7185, 0.9516], ["B", "4a", 0.1521, 0.5659, 0.191], ["B", "4a", 0.1737, 0.5097, 0.8603], ["O", "4a", 0.0733, 0.6756, 0.1469], ["O", "4a", 0.0927, 0.6166, 0.8113], ["O", "4a", 0.1021, 0.8524, 0.9122], ["O", "4a", 0.1107, 0.2621, 0.4278], ["O", "4a", 0.1867, 0.549, 0.3801], ["O", "4a", 0.2008, 0.4777, 0.0518], ["O", "4a", 0.2371, 0.4221, 0.7346]], "relaxed_in": "PBEsol", "starting_structure": "a measured one from the Crystallography Open Database", "before_relaxation": {"space_group": "Pna2_1", "cell": {"a": 9.542, "b": 9.823, "c": 7.009}, "sites": [["Cs", "4a", 0.0035, 0.173, 0], ["Ge", "4a", 0.2301, 0.3904, 0.4883], ["B", "4a", 0.0394, 0.7178, 0.9548], ["B", "4a", 0.1524, 0.5646, 0.1914], ["B", "4a", 0.1749, 0.5109, 0.8611], ["O", "4a", 0.0742, 0.6744, 0.1482], ["O", "4a", 0.0919, 0.6163, 0.8131], ["O", "4a", 0.1014, 0.8522, 0.9145], ["O", "4a", 0.1125, 0.2635, 0.432], ["O", "4a", 0.1875, 0.5469, 0.3796], ["O", "4a", 0.2008, 0.4781, 0.0514], ["O", "4a", 0.2386, 0.4247, 0.7342]]}}, "values": {"volume_Å3_per_atom": 13.78, "density_g_per_cm3": 3.51, "formation_energy_eV_per_atom": -2.294, "band_gap_eV": 4.71, "least_direct_gap_eV": 4.71, "magnetic_order": "none"}, "measured": ["Measured at an unlisted temperature: a = 9.542 Å, b = 9.823 Å and c = 7.009 Å (Kong et al., Inorganic Chemistry, 2008; COD 4306484). The relaxed volume is 0.7% larger. In the measured cell, the relaxed fractional coordinates put every atom within 0.05 Å of its measured place."], "notes_on_the_results": {"notes": ["Relaxed CsGeB₃O₇: space group Pna2_1, 48 atoms in the primitive cell, 13.78 Å³ per atom, 3.51 g/cm³", "Neighbours: Cs has 12 O at 2.97 to 3.90 Å and 1 Ge at 3.82 Å [2 more O at 4.24 to 4.25 Å]. Ge has 4 O (2 at 1.74 and 2 at 1.78 Å) [GeO₄ tetrahedron, angles 105 to 113°]. B1 has 4 O (3 at 1.47 and 1 at 1.49 Å). B2 and B3 have 3 O at 1.35 to 1.40 Å. O1 and O2 have 2 B at 1.35 to 1.49 Å (123 to 124° apart) and 1 Cs at 2.97 to 3.14 Å. O3 and O5 have 1 B at 1.38 to 1.47 Å, 1 Ge at 1.74 to 1.78 Å (B–O–Ge 121 to 124°) and 2 Cs at 3.06 to 3.37 Å. O4 has 1 B at 1.47 Å, 1 Ge at 1.74 Å (B–O–Ge 121°) and 1 Cs at 3.31 Å. O6 has 2 B at 1.39 and 1.40 Å (118° apart) and 2 Cs at 3.23 and 3.59 Å. O7 has 1 B at 1.38 Å, 1 Ge at 1.78 Å (B–O–Ge 136°) and 3 Cs (1 at 3.26, 1 at 3.84 and 1 at 3.90 Å). The shortest Cs–B distance is 3.37 Å.", "Formation energy: −2.294 eV per atom, from bcc Cs (space group Im-3m), Ge (space group Fd-3m), α-rhombohedral B (space group R-3m) and O₂ molecules.", "Magnetism: no moments survive from a start with parallel spins.", "Band gap (PBEsol): 4.71 eV, direct, at Γ."]}, "run_times": {"this_calculation": ["The learned potential PET-MAD, first guess at the structure, which DFT may not use (48 atoms): 22 s on 4 vCPUs (AMD EPYC).", "PBEsol single point (48 atoms, 16 k-points, spin-polarised): 3.0 min on 4 vCPUs (Intel Xeon).", "PBEsol single point (48 atoms, 72 k-points): 31 s on 16 vCPUs (Intel Xeon).", "PBEsol relaxation (48 atoms, 16 k-points, 6 steps): 24 s on 16 vCPUs (AMD EPYC).", "PBEsol single point with band energies (48 atoms, 16 k-points, bands at 47 k-points): 99 s on 16 vCPUs (Intel Xeon).", "PBEsol single point with band energies (48 atoms, 16 k-points, bands at 4 k-points): 1.7 min on 4 vCPUs (Intel Xeon).", "Together these used 61 vCPU-minutes."]}}